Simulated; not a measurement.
{"formula": "La3Ga3Al", "space_group": "C2/m", "property": "orbital make-up of the electronic states", "method": {"name": "r²SCAN, with Löwdin's projections of the states", "program": "our DFT code", "known_error": "In our tests on 61 crystals, our DFT code and VASP agreed within 0.05 eV on a centre and 1 point on a share nine times in ten, but another choice of orbitals often changes a share by 10 to 60% of itself, and typically moves a centre by 0.1 eV, or by 0.3 for an early metal's d and 0.7 for a metal's p."}, "notes": ["Our DFT code projects the states on free atoms' orbitals, made orthogonal by Löwdin's method, and our own script averages over energy, so counts and shares are approximate.", "A shell's centre is the mean energy of the middle 80% of its filled states, over all its element's atoms, and its marks are the means around their 10% and 90% points. Its count includes its share of the bonds, so a formally empty shell has one too.", "Energies are from the Fermi level, and states are counted down to −12 eV, or −17 for La 5d, Ga 4s, Ga 4p and Al 3p. A shell may have gaps between its marks, so its centre is a mean and needn't be a level. Weight in a distant band can pull a mark far out, and the centre too.", "Densities of states are of both spins, and are converged to about 5%, except beside narrow peaks and in dips. Those at the Fermi level are averaged over about 0.1 eV, so beside a steep edge they take in its tail.", "The rest of the states lies in shells that aren't named, such as most elements' outer s, or in no orbital, as between the atoms. Most metals' empty p shells aren't projected on, so their neighbours' counts and shares take in part of that weight.", "The d shell of La is wide enough to take in part of the neighbours' states, so its weight in the filled states and at the Fermi level can be too high.", "The f shell of La is empty in the free atom, so its count is mixed in from other states, and its weight in the filled states and at the Fermi level depends much on the projection.", "The remaining notes are on the crystal's structure and ground state.", "r²SCAN can give a metal moments that are too large, or that the real one lacks, and can choose the wrong order."], "structure": {"cell": {"a": 11.666, "b": 4.501, "c": 14.777, "beta": 109.94}, "sites": [["La", "4i", 0.0222, 0, 0.3853], ["La", "4i", 0.1053, 0, 0.9217], ["La", "4i", 0.242, 0, 0.2251], ["Ga", "4i", 0.3477, 0, 0.4565], ["Ga", "4i", 0.4003, 0, 0.9243], ["Ga", "4i", 0.4629, 0, 0.7683], ["Al", "4i", 0.2704, 0, 0.6084]], "relaxed_in": "r²SCAN", "starting_structure": "a calculated one from the Alexandria database"}, "values": {"filled_shells": {"La 5d": {"electrons_per_atom": 2.1, "centre_eV": -1.56, "lower_mark_eV": -5.7, "upper_mark_eV": -0.2}, "La 4f": {"electrons_per_atom": 0.1, "centre_eV": -1.1, "lower_mark_eV": -4.0, "upper_mark_eV": -0.2}, "Ga 4s": {"electrons_per_atom": 1.1, "centre_eV": -6.0, "lower_mark_eV": -7.7, "upper_mark_eV": -2.9}, "Ga 4p": {"electrons_per_atom": 2.2, "centre_eV": -1.74, "lower_mark_eV": -5.3, "upper_mark_eV": -0.4}, "Al 3p": {"electrons_per_atom": 2.0, "centre_eV": -2.82, "lower_mark_eV": -7.0, "upper_mark_eV": -0.7}}, "states_at_the_fermi_level_per_eV_per_atom": 0.57, "mean_states_per_eV_per_atom_in_ranges_from_the_fermi_level": {"−1.5 to 0 eV": 0.83, "−0.3 to 0 eV": 0.72, "0 to 0.3 eV": 0.56, "0 to 1.5 eV": 0.67}, "shares_at_the_fermi_level_percent": {"La 5d": 60, "Ga 4p": 24, "La 4f": 5, "Al 3p": 4, "Ga 4s": 2, "the rest": 6}, "states_at_the_fermi_level_per_eV_per_atom_of_its_element": {"La 5d": 0.79, "La 4f": 0.068, "Ga 4s": 0.021, "Ga 4p": 0.31, "Al 3p": 0.15}}, "ground_state": {"method": "r²SCAN", "program": "our DFT code", "energy_above_hull_meV_per_atom": 21, "magnetic_order": "ferromagnetic"}, "notes_on_the_results": {"notes": ["Within 1.5 eV of the Fermi level the density of states, per eV and atom and averaged over about 0.1 eV, is highest (1.05) at −0.60 eV. Within 1.5 eV of the Fermi level it is lowest (0.55) at +0.20 eV."]}, "run_times": {"this_property": ["Our DFT code, r²SCAN single point with density of states (14 atoms, 9×9×9 k-mesh, 16×16×16 k-mesh for the density of states, spin-polarised): 8.9 min on 16 vCPUs (AMD EPYC)."]}}